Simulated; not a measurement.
{"step": "cyclo[CH2CH2CH2CH2CH]* → cyclo[CH2CH2CH2CHCH]* + H*", "face": "NiSi₂(111)", "about": "Part of a network of reactions for the thermal atomic layer deposition of NiSi2 on itself. The slab was cut from the crystal at rev-vdW-DF2's lattice (a = 5.437 Å), and is 10.9 Å thick, with its lowest 50% of atoms held and Si outermost. In rev-vdW-DF2 it had the lowest surface energy of 18 endings of 9 low-index faces that aren't polar, each in its smallest cell, at chemical potentials midway between those of the film's equilibria with its two neighbouring solids. In rev-vdW-DF2's tests of this slab with Cl, CO and an adatom, a finer k-mesh than the energies' moved an energy of adsorption by up to 0.02 eV (2.5%), a wider cell (where the site was the same) by 0.009 eV (1.1%), and more held layers by 0.01 eV (1.2%), where the percentages are of those energies' mean size.", "method": "Plane-wave PAW DFT in our DFT code. rev-vdW-DF2 made the structures and vibrations, from starts that learned potentials proposed, and r²SCAN+rVV10, optB88-vdW and RPBE are single points on those structures. optB88-vdW is close kin to rev-vdW-DF2, so their agreement shows little, and RPBE has no dispersion, so it binds large fragments too weakly. A star marks what is adsorbed. Each fragment is alone in its cell on a clean face, where a film that grows is crowded and rough. Energies are electronic, with no zero-point energy unless they say so. The slab is Ni36Si72, with its lowest 54 atoms held, in a cell of 1.15 nm² by 27.5 Å, with a dipole correction. Its k-mesh is 2×2 shifted for structures and 3×3 shifted for energies, which are extrapolated from a Gaussian smearing of 0.2 eV. Each energy had a search for lower electronic states. rev-vdW-DF2's also tested for a magnet, and the other methods have spin only where it found one. Wavenumbers are with the slab held still, so by the reduced mass the stretch of a bond to one of its atoms is too low, by up to about half where that atom is much the lighter. Reactants and products are each at their lowest found, and apart, from runs that aren't among those timed here. Atoms count as bonded within 1.22 times the sum of their covalent radii plus 0.1 Å, and hollows of different stacking aren't told apart.", "search": "The learned potential PET-MAD began 18 scans and 40 guesses with the bonds half made, and refined the lowest, which it also tried at 24 other places. Another learned potential climbed from 32 copies of the lowest tops. DFT tried 3 of the lowest paths, and a lower one may exist. Moves between sites and conformers are taken to be faster than the step. One calculator jumped between all these structures, which is the likely cause of any warning on its trajectory's energy.", "known_errors": ["Against 15 barriers of small molecules on Ru, Rh, Ir and NiAl, derived from measurements (three are those of functionals that match molecular beams, one of them RPBE), the mean absolute error was 0.41 eV (46% of the mean size) in rev-vdW-DF2, 0.50 (55%) in r²SCAN+rVV10, 0.35 (39%) in optB88-vdW and 0.16 (18%) in RPBE. On average rev-vdW-DF2 put the 7 from the gas 0.56 eV (77%) too low, the 5 splittings on the surface 0.29 eV (31%) too low and the 3 recombinations 0.28 eV (22%) too high. In rev-vdW-DF2, 29 differences between them of over 0.2 eV (0.87 on average) were 58% off, and 86% had the right sign. So rev-vdW-DF2 missed our pass mark (0.2 eV and 25%, with differences under 50% off and 85% right in sign). RPBE met it. Trends between faces are barely tested. No measured case had a halogen, a precursor or a large ligand, or was on Mo or a silicide.", "A random 162 steps were searched again on PET-MAD alone, about three times as hard and from another seed. In rev-vdW-DF2 its top was over 0.1 eV lower (about 14% of a typical barrier) in 24, and that much higher in 11. Only 10 of the lower ones were converged saddles that lead to the products, and those were at most 0.5 eV lower.", "As a test of the program alone, VASP made r²SCAN+rVV10 single points on the same structures for 1099 steps of smaller fragments without spin. Its barriers differed from our DFT code's by a mean 0.004 eV (0.6% of their mean size), and by at most 0.03."], "outcome": "The top is a saddle that was converged on DFT's forces, with a negative curvature along its mode. DFT relaxations from its two sides gave the structures before and after it. Those could stop at 0.05 eV/Å, so either may be a shelf and no true minimum.", "top_above_the_reactants_eV": {"rev-vdW-DF2": 1.52, "r²SCAN+rVV10": 1.64, "optB88-vdW": 1.52, "RPBE": 1.52, "range": "0.12 eV, 8% of their mean size (0.12 eV without RPBE)"}, "reaction_energy_eV": {"rev-vdW-DF2": 0.38, "r²SCAN+rVV10": 0.35, "optB88-vdW": 0.36, "RPBE": 0.49, "range": "0.14 eV, 35% of their mean size (0.03 eV without RPBE)", "signs": "agree"}, "rates": {"about": "By transition-state theory, at kT/h over the highest in free energy of the top and the two sides, with no tunnelling, diffusion or count of equivalent paths. Where two fragments meet, a constant is per site, and is to be multiplied by both coverages. The adsorbate's atoms vibrate harmonically on a rigid slab, with imaginary modes and those under 50 cm⁻¹ raised to that, which understates the entropy of what is loosely bound.", "°C": [200, 300, 400], "forward": {"rev-vdW-DF2_zero_point_change_to_the_top_eV": -0.19, "rev-vdW-DF2_prefactor_over_the_top_at_300_°C_per_s": "7.7e+12", "log10_rate_constant_per_s": {"rev-vdW-DF2": [-1.3, 1.2, 3.0], "r²SCAN+rVV10": [-2.6, 0.2, 2.1], "optB88-vdW": [-1.3, 1.2, 3.0], "RPBE": [-1.3, 1.2, 3.0], "range": [1.3, 1.0, 0.9], "range_without_RPBE": [1.3, 1.0, 0.9]}}, "backward": {"rev-vdW-DF2_zero_point_change_to_the_top_eV": -0.07, "rev-vdW-DF2_prefactor_over_the_top_at_300_°C_per_s": "6.0e+13", "log10_rate_constant_per_s": {"rev-vdW-DF2": [2.3, 4.4, 5.9], "r²SCAN+rVV10": [0.7, 3.0, 4.7], "optB88-vdW": [2.1, 4.2, 5.7], "RPBE": [3.5, 5.4, 6.7], "range": [2.8, 2.4, 2.0], "range_without_RPBE": [1.6, 1.4, 1.2]}}}, "in_rev-vdW-DF2": {"apart": {"cyclo[CH2CH2CH2CH2CH]*": "C to 1 Si", "cyclo[CH2CH2CH2CHCH]*": "C to 1 Si (×2)", "H*": "H to 1 Si"}, "along_the_path": {"before": {"eV_against_the_top_on_the_structures_mesh": -1.51, "parting_C12–H13_Å": 1.11, "bonded": "C to 1 Si"}, "top": {"eV_against_the_top_on_the_structures_mesh": 0.0, "parting_C12–H13_Å": 1.98, "bonded": "C to 1 Si; H to 1 Si"}, "after": {"eV_against_the_top_on_the_structures_mesh": -0.46, "parting_C12–H13_Å": 3.56, "bonded": "H to 1 Si"}}, "at_the_top": {"bonds_to_the_slab_Å": {"C1–Si(s)": [2.15], "H13–Si(s)": [1.56]}, "own_bonds_Å": {"C1–C3": 1.54, "C3–C6": 1.54, "C6–C9": 1.54, "C1–C12": 1.42, "C9–C12": 1.5}, "bader_charge_e": -0.67, "bader_charges_e": {"C1": -0.34, "C3": 0.04, "C6": 0.04, "C9": 0.04, "C12": -0.05}, "work_function_eV": {"clean": 4.74, "with_it": 4.0}, "largest_move_of_a_slab_atom_Å": 0.13, "wavenumbers_cm-1": "420i 57 62 88 127 190 229 319 430 555 603 717 792 821 837 877 897 911 950 997 1009 1060 1095 1163 1195 1241 1251 1273 1305 1353 1413 1432 1443 1680 2860 2920 2932 2947 2969 2976 3008 3079", "structure_Å": "C1 0.00 0.00 2.18; H2 -0.36 1.04 2.14; C3 1.32 -0.28 2.92; H4 1.40 0.42 3.78; H5 2.22 -0.13 2.30; C6 1.16 -1.73 3.41; H7 1.77 -1.95 4.29; H8 1.46 -2.42 2.61; C9 -0.35 -1.87 3.66; H10 -0.62 -1.49 4.66; H11 -0.72 -2.91 3.61; C12 -0.96 -0.94 2.65; H13 -1.30 -2.47 1.45; H14 -2.03 -0.77 2.56; Si(s) 0.31 0.11 0.06; Si(s) -1.54 -3.06 0.02"}}, "run_times": ["a search for a fragment's poses with the learned potential PET-MAD (122 atoms): 920 s on 16 vCPUs (AMD EPYC).", "a search for a step's saddles with the learned potential PET-MAD (122 atoms): 1,312 s on 16 vCPUs (AMD EPYC).", "rev-vdW-DF2 search for a saddle and its ends in our DFT code, with the learned potential PET-MAD choosing the steps (122 atoms): 1,189 s on 16 vCPUs (AMD EPYC).", "rev-vdW-DF2 relaxation of a slab in our DFT code (108 atoms): 33 s on 16 vCPUs (AMD EPYC).", "rev-vdW-DF2 single point on a slab in our DFT code, with a search for lower electronic states, 3 runs (108 to 122 atoms): 26 to 418 s each on 16 vCPUs (AMD EPYC).", "r²SCAN+rVV10 single point on a slab in our DFT code, with a search for lower electronic states, 2 runs (108 to 122 atoms): 128 to 266 s each on 16 vCPUs (AMD EPYC).", "optB88-vdW single point on a slab in our DFT code, with a search for lower electronic states, 2 runs (108 to 122 atoms): 47 to 81 s each on 16 vCPUs (AMD EPYC, Intel Xeon).", "RPBE single point on a slab in our DFT code, with a search for lower electronic states, 2 runs (108 to 122 atoms): 45 to 70 s each on 16 vCPUs (AMD EPYC).", "searches for saddles and their ends with a learned potential, and not DFT (122 atoms): 21 s on one shared H100.", "rev-vdW-DF2 force constants of an adsorbate by finite differences in our DFT code, 3 runs (122 atoms): 523 to 882 s each on 16 vCPUs (AMD EPYC)."]}